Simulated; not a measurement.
{"subject": "Diffusion of one Ir adatom on Ru(0001) under 3% of biaxial tension", "series": ["Adatoms on Ru(0001) under 3% of biaxial tension, in which the adatom changes", "Ir adatoms on Ru(0001), under strain, in which the biaxial strain changes"], "substrate": "The cell has Ru₆₄ and one adatom, in 11.11 × 11.11 Å at 60°, and is 21.9 Å high. It was cut from the hcp crystal (a = 2.697 Å in r²SCAN+rVV10, and r²SCAN+rVV10's c/a of 1.577), with close-packed rows along x, and its lowest 32 atoms are held. The clean slab was relaxed in each semilocal method, also from one random shake, which found nothing lower by over 0.02 eV. No other reconstruction was tried, whatever the real face does.", "method": {"r²SCAN+rVV10": "Plane-wave PAW in the DFT code, with a cutoff of 570 eV (the middle of a smooth one), 3 × 3 k-points centred on Γ, Gaussian smearing of 0.15 eV extrapolated to zero, and a dipole correction. Spin is collinear, with a free moment. Each site and saddle is converged to 0.03 eV/Å on DFT's own forces, and each saddle's DFT curvature along its path is negative or nearly zero, unless a doubt says otherwise. Forces had an SCF tolerance of 1e-6 eV an atom, which is looser than the default. Each energy had the default, and the program's search for lower electronic states.", "PBEsol": "Converged in the same way at its own lattice constant (-0.2%), with a cutoff of 420 eV. Its points began at r²SCAN+rVV10's, and it had no search of its own for other sites or paths.", "RPBE": "Converged in the same way at its own lattice constant (+1.4%), with a cutoff of 420 eV. Its points began at r²SCAN+rVV10's, and it had no search of its own for other sites or paths.", "search": "The learned potential PET-MAD-S v1.6.0, corrected to this case's 13 r²SCAN+rVV10 points, proposed the structures. From 6 unlike places it found 2 sites and traced 2 paths between sites, and 4 exchanges with one surface atom, of which DFT followed the lowest if it came within about 0.6 eV of the hops. Every energy here is DFT's, but which sites a saddle joins, and the stability of each point in other directions, rest on that corrected potential. An exchange that DFT didn't follow can still end far below the adatom's lowest site.", "left_out": "The energies have no zero-point or thermal part, and no spin–orbit coupling. The cell is neutral, and the surface has no defects but those named."}, "known_errors": ["No measurement on a strained, capped, alloyed or partly covered metal was compared. Against 87 measured barriers on flat faces, mostly of metals, r²SCAN+rVV10's median error is 26% (0.08 eV), more often too high than too low, which misses our mark of 20%. Between cases that share an adatom or a substrate and differ by over 0.1 eV, it has the right order in 169 of 186 pairs, with a mean error of 47% of the mean difference. The measurements have errors too, and those of different laboratories sometimes differ severalfold. On the 67 that all three have, the median errors are 25% in r²SCAN+rVV10, 26% in PBEsol and 19% in RPBE.", "Against 26 measured adsorption energies of metal atoms, nearly all on metals, r²SCAN+rVV10's median error is 26% (0.53 eV; always guessing the measured median gives 15%), and it binds too strongly in 21. That misses our mark of 10%.", "A harder search from other starts, begun on another potential, was made for 24 random cases of this sort. It changed none of 31 barriers by over 0.03 eV, and 2 more had a value in only one of the searches. Rearranged structures are only met by chance, and it met one over 0.1 eV below the usual search's lowest in 1 of those cases. In one its lowest site was 1.6 eV (20%) higher.", "In 15 random cases on flat metals, two more layers with a finer k-mesh and more vacuum changed barriers by a mean of 0.01 eV (2% of their mean size) and at most 0.03 eV, and adsorption energies by a mean of 0.04 eV (1% or less of their mean size) and at most 0.14 eV. In 1 case the larger cell gave no barrier. In one more the two cells' lowest sites were unlike structures, 2.8 eV apart.", "In 11 random cases on flat metals, a wider cell changed barriers by a mean of 0.01 eV (3% of their mean size) and at most 0.07 eV, and adsorption energies by a mean of 0.04 eV (1% of their mean size) and at most 0.11 eV. In one more the two cells' lowest sites were unlike structures, 1.1 eV apart."], "meanings": "An adsorption energy is from the clean slab and the free atom, and is negative where the atom binds. A barrier for hopping is the highest saddle on the lowest route that was found from the adatom's lowest site to a copy of it, less that site's energy. A structure counts as rearranged, and not as a site, if an atom of the slab has left its place, or if the adatom lies over 2 Å below where it would touch the slab from above (by covalent radii).", "energies_eV": {"barrier for hopping, in the easiest direction": {"r²SCAN+rVV10": 0.653, "PBEsol": 0.706, "RPBE": 0.657}, "adsorption energy": {"r²SCAN+rVV10": -6.526, "PBEsol": -7.243, "RPBE": -5.749}}, "agreement_between_methods": ["The barrier for hopping spans 0.053 eV among these 3 methods, or 8% of their mean size.", "The adsorption energy spans 1.494 eV among these 3 methods, or 23% of their mean size.", "They agree on the sign of each energy that more than one of them gives."], "rates_per_second": {"about": "At 25, 100, 250 and 400 °C, for crossing one copy of that saddle from the site that its barrier counts from, by transition-state theory with no tunnelling or recrossing. Every method takes r²SCAN+rVV10's prefactors, which treat the adatom alone, on a held slab, as a quantum harmonic oscillator. The prefactors haven't been checked against measurements, and an error of 0.1 eV in a barrier changes a rate 49-fold at 25 °C and 5.6-fold at 400 °C.", "hopping, in the easiest direction": {"prefactor": "2.7e12, 2.7e12, 2.7e12, 2.7e12 (from vibrations of 3.1, 3.1 and 4.5 THz at the site, and 3.6 and 4.3 THz across the saddle)", "r²SCAN+rVV10": "2.5e1, 4.2e3, 1.4e6, 3.5e7", "PBEsol": "3.2e0, 8.0e2, 4.3e5, 1.4e7", "RPBE": "2.2e1, 3.7e3, 1.3e6, 3.3e7", "fastest_over_slowest": "7.9, 5.2, 3.2, 2.5"}}, "routes_in_r²SCAN+rVV10": {"barrier for hopping, in the easiest direction": "Routes of this height span the whole plane. On the corrected potential one of them has 2 moves, of 1.6 and 1.6 Å, and advances by (-2.8, 0.0) Å."}, "sites_and_saddles_in_r²SCAN+rVV10": {"lowest site": {"place": "an hcp hollow (above an atom of the second layer)", "nearest_neighbours_A": "3 Ru at 2.40", "height_over_the_clean_slab's_outermost_atom_A": 1.61, "most_displaced_atom_of_the_slab": "Ru, by 0.24 Å", "adatom's_Bader_charge_e": -0.37, "adatom's_Hirshfeld_moment_muB": 0.04, "cell's_moment_muB": 1.81, "change_in_the_work_function_eV": -0.14, "atoms_around_the_adatom_A": "Ir 0.00 0.00 0.00; Ru 1.59 -0.92 -1.54; Ru 0.00 1.83 -1.54; Ru -1.59 -0.92 -1.54; Ru 0.00 0.00 -3.60; Ru -2.80 1.62 -1.60; Ru 0.00 -3.23 -1.60; Ru 2.80 1.62 -1.60"}, "saddle of the hop": {"energy_over_the_lowest_site_eV": 0.653, "place": "0.2 Å from a bridge", "nearest_neighbours_A": "2 Ru at 2.34, 1 Ru at 2.79", "height_over_the_clean_slab's_outermost_atom_A": 1.69, "most_displaced_atom_of_the_slab": "Ru, by 0.28 Å", "adatom's_Bader_charge_e": -0.38, "adatom's_Hirshfeld_moment_muB": 0.91, "cell's_moment_muB": 4.38, "change_in_the_work_function_eV": -0.12, "adatom's_rough_share_of_the_motion_along_the_path": 0.82, "atoms_around_the_adatom_A": "Ir 0.00 0.00 0.00; Ru -0.97 1.36 -1.63; Ru 0.69 -1.52 -1.63; Ru 1.99 1.15 -1.58; Ru -2.29 -1.32 -1.63; Ru -0.84 -0.49 -3.66; Ru 0.53 3.54 -1.68; Ru 3.33 -1.31 -1.68; Ru -0.85 -3.71 -1.69; Ru -3.64 1.12 -1.69; Ru 0.52 1.90 -3.68; Ru 1.91 -0.50 -3.68"}, "other site 1": {"energy_over_the_lowest_site_eV": 0.258, "place": "an fcc hollow (above no atom of the second layer)", "nearest_neighbours_A": "3 Ru at 2.36", "height_over_the_clean_slab's_outermost_atom_A": 1.53, "most_displaced_atom_of_the_slab": "Ru, by 0.30 Å", "adatom's_Bader_charge_e": -0.36, "adatom's_Hirshfeld_moment_muB": 0.0, "change_in_the_work_function_eV": -0.07, "atoms_around_the_adatom_A": "Ir 0.00 0.00 0.00; Ru 1.63 0.94 -1.43; Ru -1.63 0.94 -1.43; Ru 0.00 -1.88 -1.43; Ru 2.81 -1.62 -1.51; Ru 0.00 3.24 -1.51; Ru -2.81 -1.62 -1.52; Ru 1.37 -0.79 -3.50; Ru -1.37 -0.79 -3.50; Ru 0.00 1.58 -3.50"}}, "clean_surface": {"work_function_eV": {"r²SCAN+rVV10": 4.99, "PBEsol": 5.04, "RPBE": 4.7}, "top_layer's_d_band_centre_from_the_Fermi_level_eV": {"r²SCAN+rVV10": {"Ru": -1.47}}}, "free_atom": {"moment_muB": {"r²SCAN+rVV10": 3.0, "PBEsol": 3.0, "RPBE": 3.0}}, "run_times": ["r²SCAN+rVV10 relaxation of a bulk metal in the DFT code (2 atoms): 12 s on 8 vCPUs (AMD EPYC).", "r²SCAN+rVV10 relaxation of a clean slab (64 atoms): 934 s on 16 vCPUs (AMD EPYC).", "search for sites and paths on the learned potential PET-MAD-S v1.6.0 (65 atoms): 109 s on 8 vCPUs (Intel Xeon).", "r²SCAN+rVV10 single points that steer the search in the DFT code, 2 runs (65 atoms): 636 to 945 s each on 16 vCPUs (AMD EPYC, Intel Xeon).", "search for sites and paths on the learned potential PET-MAD-S v1.6.0, corrected to the DFT points so far, 2 runs (65 atoms): 160 to 202 s each on 8 vCPUs (Intel Xeon).", "r²SCAN+rVV10 points that settle a minimum, and its search for lower states, in the DFT code, 2 runs (65 atoms): 2,808 to 3,748 s each on 16 vCPUs (AMD EPYC 9755, Intel Xeon).", "r²SCAN+rVV10 points that settle a saddle, and its search for lower states, in the DFT code (65 atoms): 2,808 s on 16 vCPUs (AMD EPYC).", "r²SCAN+rVV10 single point of a clean slab, with the search for lower states, in the DFT code (64 atoms): 2,002 s on 16 vCPUs (Intel Xeon).", "r²SCAN+rVV10 states of a free atom in the DFT code (1 atoms): 242 s on 8 vCPUs (AMD EPYC).", "r²SCAN+rVV10 single points for the adatom's vibrations in the DFT code, 2 runs (65 atoms): 1,180 to 1,630 s each on 16 vCPUs (AMD EPYC, AMD EPYC 9755).", "PBEsol relaxation of a bulk metal in the DFT code (2 atoms): 8 s on 8 vCPUs (AMD EPYC).", "PBEsol relaxation of a clean slab, 2 runs (64 atoms): 25 to 280 s each on 16 vCPUs (AMD EPYC).", "PBEsol single point of a clean slab, with the search for lower states, in the DFT code (64 atoms): 391 s on 16 vCPUs (AMD EPYC).", "PBEsol states of a free atom in the DFT code (1 atoms): 30 s on 8 vCPUs (AMD EPYC).", "PBEsol points that settle a minimum, and its search for lower states, in the DFT code, 2 runs (65 atoms): 499 to 506 s each on 16 vCPUs (AMD EPYC 9755, Intel Xeon).", "PBEsol points that settle a saddle, and its search for lower states, in the DFT code (65 atoms): 1,275 s on 16 vCPUs (AMD EPYC).", "RPBE relaxation of a bulk metal in the DFT code (2 atoms): 8 s on 8 vCPUs (AMD EPYC).", "RPBE relaxation of a clean slab, 2 runs (64 atoms): 18 to 343 s each on 16 vCPUs (AMD EPYC).", "RPBE single point of a clean slab, with the search for lower states, in the DFT code (64 atoms): 341 s on 16 vCPUs (AMD EPYC).", "RPBE states of a free atom in the DFT code (1 atoms): 49 s on 8 vCPUs (AMD EPYC).", "RPBE points that settle a minimum, and its search for lower states, in the DFT code, 2 runs (65 atoms): 222 to 568 s each on 16 vCPUs (AMD EPYC, AMD EPYC 9755).", "RPBE points that settle a saddle, and its search for lower states, in the DFT code (65 atoms): 1,035 s on 16 vCPUs (AMD EPYC 9755)."]}